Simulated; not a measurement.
{"formula": "Ni9Zn2Ga", "space_group": "P4/mmm", "property": "magnetic moments under pressure", "method": {"name": "r²SCAN, from cells of slightly less and more volume with the shape and atoms relaxed, at 0 K", "program": "dft", "known_error": "In our tests of r²SCAN on three strongly magnetic metals, the net moment's fall with pressure was within 12% of the measured one in two of them, but three times too small in YFe₂, and in 29 crystals whose d ln m/d ln V was 1 or more, another meta-GGA found no magnetic order in half, and typically differed by a factor of two in the rest."}, "notes": ["The remaining notes are on the crystal's structure and ground state.", "r²SCAN can give a metal moments that are too large, or that the real one lacks, and can choose the wrong order."], "structure": {"cell": {"a": 3.539, "c": 10.582}, "sites": [["Ni", "1a", 0, 0, 0], ["Ni", "2e", 0, 0.5, 0.5], ["Ni", "2g", 0, 0, 0.3333], ["Ni", "4i", 0, 0.5, 0.1666], ["Zn", "2h", 0.5, 0.5, 0.3337], ["Ga", "1c", 0.5, 0.5, 0]], "relaxed_in": "r²SCAN", "starting_structure": "a calculated one from the Alexandria database"}, "values": {"log_moment_slope_with_log_volume": 0.99, "hydrostatic_bulk_modulus_GPa": 196}, "ground_state": {"method": "r²SCAN", "program": "dft", "energy_above_hull_meV_per_atom": 16, "magnetic_order": "ferromagnetic"}, "notes_on_the_results": {"notes": ["With 2% less and more volume (steps of 0.02 in ln V), and the shape and atoms relaxed, in the same magnetic order, the pressure changes by +4.11 and −3.73 GPa, which is a bulk modulus of 196 GPa. Each 1% of volume changes a by 0.34% and c by 0.33%.", "The integral of the spin density's size, which is 0.42 μB per atom, changes by −1.98% when squeezed and by +1.99% when stretched, so d ln m/d ln V is 0.99. The net moment changes by −0.055 and +0.054 μB per formula unit."]}, "run_times": {"this_property": ["r²SCAN relaxation in a fixed cell, 7 runs (12 atoms, 726 k-points, spin-polarised): from 16 s to 43 s (both of those: 3 steps) on 16 vCPUs, summing to 2.9 min."]}}